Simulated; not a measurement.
{"material": "amorphous SiO₂/largely crystalline HfO₂ with an oxide layer of 75% Mg and 25% Zr", "family": "dipole layers between amorphous silica and largely crystalline hafnia", "design": {"dopant": "Zr", "codopant": "Mg", "share": 75}, "added_cations_1e14_per_cm2": {"Mg": 5.44, "Zr": 1.81}, "method": "Learned potentials made this structure. NEP89 quenched the two films, and PET-MAD relaxed them, and then, with every mass set to 25 u, melted the middle of the stack at 5000 K, held it at 3200 K for 4.5 ps, cooled it to 1400 K in 9 ps and then to 100 K, and relaxed it. r²SCAN at 500 eV (PAW, Γ point, dipole correction) then relaxed it for up to 12 steps, towards 0.12 eV/Å. Atoms tagged 0 stayed where the potentials put them, and those tagged 2 moved as one body. The undoped stacks' and crystalline oxides' values were calculated beforehand in the DFT code, with the same PAW files. A threshold shift is the vacuum step of a blank, which is the same stack with a layer of HfO₂, less this stack's.", "check_against_measurements": "This method missed its check: for six elements, differences between mean shifts were 0.32 V off, where 0.25 was allowed and predicting no change gives 0.44. That supports a large change's direction, and not its size. The other quantities are unchecked. No measured shift was compared for Zr.", "limits": "There is no silicon channel, gate metal or fixed charge, and the layer was put at the interface by hand. The potentials have no explicit long-range electrostatics. PET-MAD's energies favour large dipoles more than r²SCAN's do, so it probably exaggerates differences between layers. The slab's free faces can set its gap. The melt's height is fixed by an assumed volume for each oxide, which the added thickness mostly repeats.", "note": "This is one small glass. Its step scatters from glass to glass by 0.6 to 1.2 V, depending on the layer, so only the mean of many is a prediction. A state's shares are as the DFT code divides it among the atoms, and another division would give other shares.", "zero_of_the_shifts": "The blank only adds HfO₂ to HfO₂, which should shift nothing, yet its vacuum step lies 0.26 ± 0.05 V from that of the stack with no layer, for an unknown cause. So the zero of these shifts is unsure by about that much, and those from the blank were mostly more negative than the measured ones. This layer's mean shift is negative from the blank and positive from the stack with no layer, so the calculation doesn't show which way it moves a threshold.", "threshold_shift_of_all_cells_V": {"mean": -0.155, "standard_error": 0.074, "cells": 128, "mean_from_the_stack_with_no_layer": 0.11}, "r2SCAN": {"vacuum_step_hafnia_less_silica_eV": -1.258, "slab_gap_eV": 4.273, "highest_filled_state_shares": {"O": 0.94, "Si": 0.0, "Hf": 0.06, "Mg": 0.0, "Zr": 0.0}, "lowest_empty_state_shares": {"O": 0.36, "Si": 0.01, "Hf": 0.31, "Mg": 0.01, "Zr": 0.31}, "threshold_shift_V": -0.422, "largest_force_left_eV_per_angstrom": 0.414, "dopants": {"Mg": {"effective_coordination_number": 4.19, "oxygen_bond_angstrom": 2.026, "share_of_its_oxygens_on_Si": 0.52, "share_of_its_oxygens_on_Hf": 0.52}, "Zr": {"effective_coordination_number": 4.27, "oxygen_bond_angstrom": 2.041, "share_of_its_oxygens_on_Si": 0.44, "share_of_its_oxygens_on_Hf": 0.44}}, "Si_O_Si_bridges": 42, "oxygens_on_one_Si": 12, "O_O_bonds": 0}, "structure_from_the_learned_potentials": {"cell_angstrom": [10.5, 10.5, 28.0], "elements": "O O Si O O Si O Si Si O O O Si O O O O O O O O O O Si O O O O O Si Si O Si Si O O O O Si O O O O Si Si O Si Si Si O O Si Si O Si O O O Si O O O Si O Si O O Si O O O Si O O Hf O O O Hf O Hf O O O O O O Hf O O Hf O O O O O Hf O Hf O Hf O Hf O Hf Hf O Hf Hf Hf O Hf O O Hf O O Hf O Hf O Hf O O O O O O O O Hf Hf O Hf O O O O Hf O Hf O O O O O O Mg Mg O Mg Mg O Mg Zr Mg Zr O O O O O", "tags": "101110010000011110111100011001100101111000100010100000101101001000011010121221211211122112111121122211222212222121212122112212211112111222211212111111111111111111", "positions_angstrom": [[6.994, 8.051, 11.413], [4.267, 9.809, 8.748], [2.328, 1.324, 11.798], [7.971, 0.163, 18.705], [3.108, 2.498, 12.713], [1.011, 0.326, 6.7], [6.202, 9.382, 6.827], [7.597, 1.887, 12.614], [4.406, 6.244, 7.169], [1.91, 1.123, 5.599], [3.037, 5.492, 7.56], [6.726, 3.792, 5.14], [10.164, 8.204, 6.588], [1.173, 6.506, 9.867], [6.43, 1.996, 13.721], [2.802, 10.387, 12.52], [8.37, 3.246, 11.758], [7.624, 4.59, 7.558], [2.312, 9.079, 10.256], [6.931, 1.456, 11.158], [0.756, 1.495, 11.976], [2.81, 1.115, 10.236], [8.337, 10.475, 7.818], [10.288, 6.881, 9.129], [7.386, 8.302, 8.866], [1.95, 4.024, 9.33], [8.904, 9.738, 10.741], [5.408, 3.419, 7.421], [9.9, 5.67, 8.123], [2.248, 8.965, 11.851], [6.738, 7.496, 12.882], [10.489, 1.35, 7.406], [3.357, 1.663, 6.126], [1.81, 5.15, 10.511], [8.288, 2.269, 6.486], [0.908, 4.619, 11.717], [3.343, 5.642, 10.989], [3.296, 5.284, 13.512], [8.148, 8.424, 10.326], [9.252, 4.658, 5.636], [2.946, 2.609, 7.407], [0.332, 9.541, 5.975], [3.182, 7.817, 12.496], [2.288, 4.052, 7.735], [7.985, 3.82, 6.168], [8.599, 2.178, 9.122], [7.665, 2.676, 10.342], [4.647, 9.438, 7.207], [2.806, 10.268, 9.276], [0.233, 6.815, 5.953], [1.908, 10.267, 7.925], [6.268, 4.406, 8.411], [8.918, 1.454, 7.724], [4.84, 5.424, 5.803], [2.772, 3.768, 13.842], [10.433, 8.205, 8.202], [0.716, 8.819, 12.311], [6.577, 3.775, 9.847], [7.622, 9.087, 7.481], [9.196, 7.131, 10.307], [4.16, 0.255, 6.354], [5.475, 5.844, 8.378], [7.925, 9.193, 15.006], [4.175, 7.852, 6.959], [10.364, 5.351, 6.591], [8.543, 8.26, 6.428], [1.026, 4.237, 6.734], [3.827, 6.315, 12.381], [5.382, 6.586, 12.78], [4.233, 2.712, 5.209], [8.92, 1.28, 13.228], [5.255, 3.833, 5.825], [9.763, 6.442, 15.262], [6.52, 0.401, 22.8], [6.768, 2.116, 18.714], [6.523, 3.9, 22.81], [1.268, 0.399, 22.801], [10.435, 9.152, 17.155], [2.564, 9.141, 22.432], [7.954, 8.097, 16.204], [6.834, 5.617, 18.754], [9.29, 2.148, 21.041], [5.444, 0.442, 19.174], [0.291, 2.126, 17.262], [3.249, 2.272, 17.323], [8.961, 7.4, 22.853], [6.568, 5.647, 20.848], [4.545, 3.915, 16.871], [8.01, 3.895, 19.031], [6.564, 9.15, 20.843], [1.685, 5.555, 18.788], [0.163, 0.326, 19.165], [2.721, 7.349, 19.041], [5.425, 7.379, 19.264], [6.569, 2.157, 20.846], [3.001, 5.655, 16.882], [9.481, 3.814, 17.57], [1.316, 5.645, 20.848], [2.566, 2.144, 22.434], [6.52, 7.402, 22.802], [6.7, 9.096, 18.767], [8.902, 3.751, 15.284], [7.816, 9.147, 22.427], [4.036, 9.143, 21.041], [10.402, 0.398, 21.327], [7.817, 2.146, 22.431], [5.337, 9.067, 17.291], [7.817, 5.647, 22.434], [2.565, 5.642, 22.436], [10.402, 7.397, 21.328], [3.71, 7.394, 22.859], [4.149, 0.403, 17.266], [3.714, 3.893, 22.86], [8.263, 2.187, 17.282], [5.151, 7.395, 21.331], [0.162, 7.395, 19.108], [4.039, 5.645, 21.048], [9.49, 0.497, 17.441], [1.268, 7.394, 22.804], [10.405, 3.898, 21.331], [2.753, 3.962, 19.037], [1.456, 9.102, 18.67], [8.961, 0.395, 22.852], [9.288, 9.149, 21.035], [7.96, 7.464, 18.757], [3.709, 0.389, 22.854], [1.319, 2.154, 20.847], [9.25, 9.047, 14.012], [0.214, 3.871, 19.209], [1.457, 7.533, 14.612], [4.128, 7.362, 17.628], [5.156, 3.897, 21.335], [5.491, 5.866, 17.255], [1.764, 2.203, 18.723], [2.668, 0.284, 18.73], [4.041, 2.147, 21.047], [1.315, 9.146, 20.845], [8.964, 3.896, 22.854], [5.15, 0.395, 21.329], [0.338, 5.51, 17.254], [9.491, 7.26, 17.332], [1.272, 3.897, 22.809], [5.689, 1.865, 16.934], [9.289, 5.648, 21.044], [8.245, 5.528, 17.192], [8.056, 0.136, 15.741], [3.799, 0.179, 15.284], [10.416, 3.189, 12.678], [1.374, 5.673, 15.526], [1.251, 3.936, 14.32], [9.899, 10.418, 12.223], [2.627, 9.11, 15.036], [3.806, 3.278, 14.99], [4.535, 1.6, 14.168], [7.798, 5.305, 15.185], [7.297, 2.186, 15.535], [10.253, 7.412, 13.593], [6.261, 4.096, 15.677], [7.938, 6.494, 13.398], [5.498, 3.816, 18.896], [2.761, 8.85, 16.981], [6.676, 8.74, 13.99]]}, "structure_after_r2SCAN": {"cell_angstrom": [10.5, 10.5, 28.0], "elements": "O O Si O O Si O Si Si O O O Si O O O O O O O O O O Si O O O O O Si Si O Si Si O O O O Si O O O O Si Si O Si Si Si O O Si Si O Si O O O Si O O O Si O Si O O Si O O O Si O O Hf O O O Hf O Hf O O O O O O Hf O O Hf O O O O O Hf O Hf O Hf O Hf O Hf Hf O Hf Hf Hf O Hf O O Hf O O Hf O Hf O Hf O O O O O O O O Hf Hf O Hf O O O O Hf O Hf O O O O O O Mg Mg O Mg Mg O Mg Zr Mg Zr O O O O O", "tags": "101110010000011110111100011001100101111000100010100000101101001000011010121221211211122112111121122211222212222121212122112212211112111222211212111111111111111111", "positions_angstrom": [[6.947, 7.686, 11.317], [4.267, 9.809, 8.748], [2.218, 1.106, 11.648], [8.128, -0.841, 18.244], [3.086, 2.366, 12.198], [1.011, 0.326, 6.7], [6.202, 9.382, 6.827], [7.398, 1.186, 12.3], [4.406, 6.244, 7.169], [1.91, 1.123, 5.599], [3.037, 5.492, 7.56], [6.726, 3.792, 5.14], [10.164, 8.204, 6.588], [1.166, 6.499, 9.86], [6.173, 0.958, 13.313], [2.941, 10.23, 12.341], [8.111, 2.76, 11.837], [7.624, 4.59, 7.558], [2.417, 8.853, 10.22], [6.794, 1.129, 10.75], [0.683, 1.123, 12.077], [2.571, 0.973, 10.084], [8.337, 10.475, 7.818], [10.288, 6.881, 9.129], [7.386, 8.302, 8.866], [1.77, 3.986, 9.305], [8.799, 9.586, 10.83], [5.408, 3.419, 7.421], [9.9, 5.67, 8.123], [2.382, 8.722, 11.82], [6.752, 6.802, 12.638], [10.489, 1.35, 7.406], [3.357, 1.663, 6.126], [1.585, 5.066, 10.515], [8.288, 2.269, 6.486], [0.537, 4.792, 11.755], [3.109, 5.382, 11.037], [3.473, 4.802, 13.516], [8.083, 8.283, 10.34], [9.252, 4.658, 5.636], [2.946, 2.609, 7.407], [0.332, 9.541, 5.975], [3.337, 7.568, 12.537], [2.288, 4.052, 7.735], [7.985, 3.82, 6.168], [8.599, 2.178, 9.122], [7.541, 2.513, 10.289], [4.647, 9.438, 7.207], [2.773, 10.107, 9.248], [0.233, 6.815, 5.953], [1.908, 10.267, 7.925], [6.268, 4.406, 8.411], [8.918, 1.454, 7.724], [4.84, 5.424, 5.803], [2.964, 3.235, 13.596], [10.433, 8.205, 8.202], [0.899, 8.506, 12.38], [6.559, 3.733, 9.841], [7.622, 9.087, 7.481], [9.212, 7.054, 10.321], [4.16, 0.255, 6.354], [5.475, 5.844, 8.378], [7.986, 8.258, 14.741], [4.175, 7.852, 6.959], [10.364, 5.351, 6.591], [8.543, 8.26, 6.428], [1.026, 4.237, 6.734], [3.779, 5.942, 12.374], [5.372, 5.994, 12.41], [4.233, 2.712, 5.209], [8.661, 0.68, 13.142], [5.255, 3.833, 5.825], [9.756, 5.665, 14.796], [6.692, -0.674, 22.308], [6.974, 1.064, 18.239], [6.695, 2.825, 22.318], [1.441, -0.677, 22.309], [10.574, 8.144, 16.688], [2.737, 8.066, 21.94], [8.005, 7.323, 16.088], [6.986, 4.564, 18.271], [9.462, 1.073, 20.549], [5.631, -0.621, 18.685], [0.453, 1.104, 16.746], [3.407, 1.257, 16.871], [9.134, 6.325, 22.361], [6.74, 4.572, 20.357], [4.746, 2.847, 16.451], [8.193, 2.876, 18.54], [6.737, 8.075, 20.351], [1.846, 4.506, 18.306], [0.334, -0.692, 18.685], [2.895, 6.29, 18.652], [5.612, 6.32, 18.766], [6.741, 1.082, 20.355], [3.085, 4.647, 16.492], [9.646, 2.823, 17.065], [1.489, 4.569, 20.357], [2.739, 1.069, 21.942], [6.693, 6.326, 22.31], [6.888, 8.018, 18.222], [9.245, 2.931, 14.675], [7.988, 8.072, 21.935], [4.209, 8.068, 20.549], [10.575, -0.677, 20.835], [7.99, 1.071, 21.939], [5.412, 8.026, 16.845], [7.989, 4.572, 21.942], [2.738, 4.567, 21.944], [10.574, 6.322, 20.836], [3.882, 6.319, 22.367], [4.327, -0.607, 16.861], [3.887, 2.818, 22.369], [8.427, 1.221, 16.754], [5.323, 6.32, 20.839], [0.327, 6.36, 18.634], [4.212, 4.57, 20.556], [9.649, -0.503, 16.984], [1.441, 6.319, 22.312], [10.578, 2.823, 20.839], [2.906, 2.91, 18.591], [1.607, 8.042, 18.199], [9.134, -0.68, 22.36], [9.46, 8.073, 20.543], [8.136, 6.354, 18.402], [3.882, -0.686, 22.362], [1.492, 1.079, 20.355], [9.191, 8.142, 13.629], [0.378, 2.814, 18.694], [1.5, 6.599, 14.133], [4.245, 6.298, 17.194], [5.328, 2.822, 20.843], [5.605, 4.785, 16.782], [1.905, 1.162, 18.24], [2.824, -0.772, 18.24], [4.214, 1.072, 20.555], [1.487, 8.07, 20.353], [9.137, 2.82, 22.362], [5.323, -0.68, 20.837], [0.422, 4.548, 16.793], [9.594, 6.268, 16.93], [1.444, 2.822, 22.317], [5.837, 0.85, 16.494], [9.462, 4.572, 20.553], [8.35, 4.525, 16.663], [8.176, -0.786, 15.384], [3.796, -0.847, 14.95], [10.331, 2.706, 12.96], [1.482, 4.927, 15.175], [1.437, 3.31, 14.057], [9.889, 9.892, 12.364], [2.652, 8.097, 14.659], [3.931, 2.398, 14.574], [4.344, 0.563, 13.749], [7.925, 4.31, 14.646], [7.373, 1.052, 15.008], [10.353, 6.54, 13.099], [6.5, 3.031, 15.204], [7.88, 5.679, 12.989], [5.673, 2.749, 18.446], [2.802, 7.655, 16.53], [6.626, 7.831, 13.921]]}, "run_times": ["melt and quench of 2 cells with the learned potential PET-MAD, 64 runs (162 atoms): 2,016 to 4,498 s each on 4 vCPUs (AMD EPYC, Intel Xeon).", "r²SCAN relaxation, 128 runs (162 atoms): 100 to 1,011 s each on 16 vCPUs (AMD EPYC, Intel Xeon).", "HSE06 single point, 4 runs (162 atoms): 415 to 846 s each on 16 vCPUs (AMD EPYC, Intel Xeon)."]}